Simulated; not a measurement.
{"formula": "MnHf4S8", "space_group": "R-3m", "property": "electric field gradients and quadrupole couplings", "method": {"name": "r²SCAN", "program": "dft", "known_error": "In our tests on 74 crystals, none a known magnet or with a U, 83 quadrupole couplings lay typically 10% from the measured ones, but small ones can be far off, and in four salts with nearly degenerate d orbitals Fe's Mössbauer splittings were mostly 1.6 to 3 times too large."}, "notes": ["The gradients are for atoms at rest. Vzz is the tensor's principal value of largest size. A coupling is the size of eQVzz/h, for the isotope's tabulated quadrupole moment Q (Stone, IAEA, INDC(NDS)-0833, 2021). A site's number counts its element's sites in the structure's order.", "Spin–orbit coupling is left out, which can move the gradients at and beside Hf. In our tests it moved some heavy elements' by next to nothing, and Bi's in Bi₂Se₃ by over half.", "The gradients are those of the magnetic state, whose order, uneven filling of the orbitals or slight distortion can give a site a gradient or an asymmetry that the structure's symmetry forbids. Where it makes a site's atoms differ, the largest is given. An NQR line leaves out the hyperfine field of that order, which would split it.", "The remaining notes are on the crystal's structure and ground state.", "Without a U, r²SCAN can turn an insulating sulfide or selenide with moments into a metal, as r²SCAN did GaV₄S₈ in our tests, though most such metals had no gap in HSE06 either.", "r²SCAN can give a metal moments that are too large, or that the real one lacks, and can choose the wrong order."], "caution": "Some of these results are doubtful; see the notes after them.", "structure": {"cell": {"a": 7.198, "c": 18.227}, "sites": [["Mn", "3a", 0, 0, 0], ["Hf", "3b", 0, 0, 0.5], ["Hf", "9d", 0.5, 0, 0.5], ["S", "6c", 0, 0, 0.2462], ["S", "18h", 0.1667, 0.8333, 0.5825]], "relaxed_in": "r²SCAN", "starting_structure": "a calculated one from the Alexandria database"}, "values": {"sites": {"Mn": {"Vzz_1e21_V_per_m2": 0.55, "asymmetry": 0.65, "Vzz_axis": "at 61° to its shortest bond (to S)", "isotope": "55Mn", "quadrupole_coupling_size_MHz": 4.36, "highest_NQR_line_MHz": 1.22}, "Hf1": {"Vzz_1e21_V_per_m2": -4.02, "asymmetry": 0.02, "isotope": "177Hf", "quadrupole_coupling_size_MHz": 328, "highest_NQR_line_MHz": 70.3}, "Hf2": {"Vzz_1e21_V_per_m2": -6.17, "asymmetry": 0.42, "isotope": "177Hf", "quadrupole_coupling_size_MHz": 503, "highest_NQR_line_MHz": 106}, "S1": {"Vzz_1e21_V_per_m2": -0.33, "asymmetry": 0.24, "isotope": "33S", "quadrupole_coupling_size_MHz": 0.555, "highest_NQR_line_MHz": 0.28}, "S2": {"Vzz_1e21_V_per_m2": 2.63, "asymmetry": 0.19, "isotope": "33S", "quadrupole_coupling_size_MHz": 4.41, "highest_NQR_line_MHz": 2.22}}}, "ground_state": {"method": "r²SCAN", "program": "dft", "energy_above_hull_meV_per_atom": 18, "magnetic_order": "antiferromagnetic"}, "notes_on_the_results": {"notes": ["At Mn, a coarser mesh of k-points changes the gradient by 10%.", "By Löwdin's projections, Mn's d orbitals hold 5.43 electrons, and dxy + dx²−y² − (dxz + dyz)/2 − dz² is +0.03, with z along the axis of Vzz. These counts move charge from anions to cations, so they compare only between sites with like neighbours, and to about 0.03 electron. A positive imbalance makes Vzz more positive, but uneven p orbitals, which aren't counted, often outweigh it.", "At Hf1, Hf2, S1 and S2, a coarser mesh of k-points may change the gradient by up to a quarter, or by 0.04 × 10²¹ V/m² where it is small."]}, "run_times": {"this_property": ["r²SCAN single point with electric field gradients, 2 runs (26 atoms, spin-polarised): 50 s (96 k-points) and 1.7 min (192 k-points) on 16 vCPUs (Intel Xeon).", "r²SCAN single point (26 atoms, 192 k-points, spin-polarised): 3.1 min on 16 vCPUs (Intel Xeon).", "Together these used 90 vCPU-minutes."]}}